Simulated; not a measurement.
{"formula": "Cd2ZnO3", "space_group": "Imm2", "property": "doping limits", "method": {"name": "r²SCAN supercells of the charged native defects, at one k-point, corrected for their size, and set against HSE06's band edges", "program": "VASP 6.6.1, with our DFT code for the band edges and the permittivity, and pydefect 0.10.1 for the correction", "known_error": "Where two crystals' limits differed by 0.75 eV or more, the one with the lower value had reached the higher measured carrier density in 26 of 26 p-type pairs, mostly against three oxides, and 36 of 47 n-type ones, and in wide gaps the limits can be too hopeful by 0.7 eV or more."}, "notes": ["A limit is the Fermi level at which the first of these native defects costs nothing, and says nothing of whether a dopant dissolves or is shallow.", "The remaining notes are on the crystal's structure and ground state.", "The gap of an oxide of Zn, Cd, In or tetravalent Sn in r²SCAN is often half the real one."], "caution": "Some of these results are doubtful; see the notes after them.", "structure": {"cell": {"a": 3.42, "b": 10.414, "c": 4.924}, "sites": [["Cd", "4d", 0, 0.3369, 0], ["Zn", "2a", 0, 0, 0.0044], ["O", "2b", 0, 0.5, 0.7157], ["O", "4d", 0, 0.1548, 0.7773]], "relaxed_in": "r²SCAN", "starting_structure": "a calculated one from the Alexandria database"}, "values": {"host_band_gap_eV": 1.26, "p_type_limit_above_valence_band_eV": 0.26, "n_type_limit_below_conduction_band_eV": -2.49, "growth_for_these_limits": "the best for each doping"}, "ground_state": {"method": "r²SCAN", "program": "our DFT code", "energy_above_hull_meV_per_atom": 77, "magnetic_order": "none"}, "notes_on_the_results": {"notes": ["The limits are from vacancies of Cd, Zn and O; interstitial Cd, Zn and O; the antisites O on Cd, O on Zn, Cd on O and Zn on O. Net charges are in brackets, with any spin. With its electrons paired, each is taken at its usual charges, or, if it has none, at growing charges of both signs, up to one that is too great for it, and beyond 4 only as far as its ions' full charges lead. Unpaired electrons are tried where one of those states has a level for them. A listed state needn't be the defect's stable one anywhere in the gap, and at a high charge may include carriers that the host traps beside it. The supercell has 54 atoms, and its images lie 10.3 Å apart. There, at one mean-value k-point, away from Γ, VASP relaxed 63 defect structures with PBEsol, and then, with r²SCAN, each defect's best at each charge that it held. A relaxation stops, often at its first step in the second functional, once it is predicted to gain under 4 meV more in the first or 8 meV in the second, and that gain is counted. One that runs out of steps may have up to 50 meV left. The size correction (after Kumagai and Oba) uses a static permittivity of 11.1 to 11.8 by axis, from our DFT code's perturbation theory with r²SCAN. That functional gives this crystal a direct gap of only 0.23 eV, so the permittivity is a rough one, from a coarse k-mesh that avoids the points of high symmetry.", "Aligned by the mean electrostatic potential, HSE06's valence-band top lies 0.74 eV below r²SCAN's, and its conduction-band bottom 0.31 eV above r²SCAN's, whose gap is 0.22 eV with the supercell's settings. The chemical potentials are bounded by the crystal's competing phases, calculated in our DFT code with r²SCAN at 0 K, and by O₂ at 1000 K and 1 bar, with free energies from CODATA and the NIST-JANAF tables. Any lower form of its own formula is ignored. These energies put the crystal 77 meV per atom above its competing phases of other formulas, so it is taken as level with them, which narrows the chemical potentials' range or fixes them. No growth is in equilibrium with so unstable a crystal. Its own atoms' chemical potentials are on average 0.08 eV higher than those that are used, and one element's may be many times that, which could shift a limit either way.", "p-type limit: 0.26 eV, counted from the valence-band top into the gap. With the Fermi level there, interstitial Zn (2+) costs nothing. By HSE06's edges that is too near the edge to tell whether p-type doping is hindered. This is with chemical potentials, counted from the elements at 0 K, of −1.41 eV for Cd, −2.17 eV for Zn and −1.10 eV for O, in equilibrium with O₂ gas at 1000 K and 1 bar, solid CdO from the Materials Project and solid ZnO from the Materials Project.", "In that growth, with the Fermi level at the valence-band top, the formation energies, in the order in which the donors would pin it, are −0.52 eV for interstitial Zn (2+), −0.48 eV for the O vacancy (2+), 0.65 eV for Cd on O (4+), 0.74 eV for Zn on O (4+), 0.66 eV for interstitial Cd (2+), 0.80 eV for Cd on O (2+), 1.34 eV for Cd on O (3+, spin 1/2), 1.74 eV for Zn on O (3+, spin 1/2), 1.29 eV for Zn on O (2+), 4.30 eV for O on Zn (2+), 4.49 eV for O on Zn (+, spin 1/2) and 4.62 eV for O on Cd (+, spin 1/2). Where a defect costs more at a greater charge, by these energies it never takes that charge with the Fermi level in the gap. Interstitial Zn (2+) has 4 O at 1.97 to 2.00 Å.", "n-type limit: −2.49 eV, counted from the conduction-band bottom into the gap, and so inside the band. Only with the Fermi level there would the Cd vacancy (2−) cost nothing. This is with chemical potentials, counted from the elements at 0 K, of 0.00 eV for Cd, −0.76 eV for Zn and −2.51 eV for O, in equilibrium with elemental Cd, solid CdO from the Materials Project and solid ZnO from the Materials Project.", "In that growth, with the Fermi level at the conduction-band bottom, the formation energies, in the order in which the acceptors would pin it, are 4.99 eV for the Cd vacancy (2−), 5.56 eV for the Zn vacancy (2−), 5.64 eV for interstitial O (2−), 12.01 eV for O on Cd (4−), 10.25 eV for O on Cd (3−, spin 1/2), 8.73 eV for O on Cd (2−), 9.06 eV for O on Zn (2−), 4.73 eV for interstitial O (−, spin 1/2), 5.68 eV for the Cd vacancy (−, spin 1/2), 6.19 eV for the Zn vacancy (−, spin 1/2), 7.96 eV for O on Cd (−, spin 1/2) and 8.35 eV for O on Zn (−, spin 1/2). Where a defect costs more at a greater charge, by these energies it never takes that charge with the Fermi level in the gap. Around the Cd vacancy (2−), its 4 nearest O (at first 2.19 Å away) move about 0.1 Å outwards.", "O on Cd (2+), O on Zn (4+) and O on Zn (3+) are left out, since each doesn't hold that charge here, and takes electrons from the valence band or from distant atoms. O on Zn (4−), O on Zn (3−), Cd on O (2−), Cd on O (−), Zn on O (2−) and Zn on O (−) are left out, since each doesn't hold that charge here, and gives electrons to the conduction band or to distant atoms. Whether a defect holds a charge was tested only in PBEsol or r²SCAN, so a state that is left out might be held with the Fermi level between r²SCAN's band edge and HSE06's. Both limits lie beyond r²SCAN's own band edges, so such a state could pin the Fermi level sooner. A hole or an electron in a wide orbital that is made of a band's own states is taken to move with that band's edge from r²SCAN to HSE06. The formation energies above include that change, which is 0.74 eV for Cd on O (3+, spin 1/2), 0.74 eV for Zn on O (3+, spin 1/2), 0.74 eV for the Cd vacancy (−, spin 1/2) and 0.74 eV for the Zn vacancy (−, spin 1/2). Far inside a band, a charge state that wasn't calculated can form first. So may one that the defect doesn't hold at the band's edge. Such a limit can therefore be too hopeful, by up to about 1 eV."]}, "run_times": {"this_property": ["Our DFT code, r²SCAN single point (6 atoms, 120 k-points): 5 s on 4 vCPUs (Intel Xeon 6975P-C).", "Our DFT code, HSE06 single point (6 atoms, 243 k-points): 35 s on 16 vCPUs (AMD EPYC).", "Our DFT code, r²SCAN single point with band energies (6 atoms, 243 k-points, bands at 4 k-points): 11 s on 4 vCPUs (Intel Xeon 6975P-C).", "Our DFT code, r²SCAN DFPT permittivity and Born charges with their ground state (6 atoms, 135 k-points): 6.2 min on 4 vCPUs (AMD EPYC 7R32).", "Our DFT code, r²SCAN DFPT Γ-point phonons with their ground state (6 atoms, 135 k-points): 12 min on 4 vCPUs (Intel Xeon 6975P-C).", "pydefect, finite-size charge corrections, 87 runs: 2 to 4 s each on 4 vCPUs, summing to 3.2 min.", "Its runs, timed or not, include those on the perfect crystal, and any on an element, but not those behind its hull of competing phases."]}}